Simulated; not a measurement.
{"property": "core-level binding energies and their shifts (XPS)", "surface": "Ru(0001), with a full layer of H in fcc hollows", "species": "BH3 (borane), adsorbed whole. 2 of its H are each bonded to 1 Ru of the surface; its B is bonded to 1 H and 3 Ru of the surface. Within the slab 2 Ru–H bonds opened.", "structure_from": "r²SCAN+rVV10 in our DFT code relaxed it, after a search with a learned potential. It's the lowest structure found in which the adsorbate stays whole, and its reactions, which may lead lower, weren't searched for. In that functional it lies at -1.66 eV from the clean slab and the free adsorbate.", "series": ["Core levels after adsorption of compounds of B on Ru(0001), with a full layer of H in fcc hollows, changing the ligands", "Core levels after adsorption of the compounds MH3 on Ru(0001), with a full layer of H in fcc hollows, changing the central atom M", "Core levels after adsorption of BH3 on Ru(0001), changing how the surface is ended"], "slab": "The slab was cut from the bulk crystal, with 4 atomic layers. The lowest 2 are held at the bulk's places. Here its cell has 64 Ru, 19 H and B in all, on 1.01 nm², which makes 0.99 of the added species per nm².", "definition": "A binding energy is the energy that takes one electron out of that atom's core shell, with the other electrons relaxed and the nuclei held, as in the main line of an X-ray photoelectron spectrum (XPS). It counts from the Fermi level. For a shift from a gas, the clean face's work function is added. A shift is this line less the other, so that a positive one is a higher binding energy. Its initial-state part is the change in the depth of the shell's Kohn–Sham level without a hole, and its final-state part is the rest, which is negative where the hole is better screened. Satellites, multiplets and vibrations are left out.", "method": "Plane-wave PAW DFT in VASP 6.6.1, in r²SCAN, RPBE and PBEsol, all on that one structure, with a cutoff of 450 eV, real-space projectors, Gaussian smearing of 0.15 eV, a shifted 3×3 mesh, and the Coulomb kernel cut off across the vacuum. The PAW files are Ru, H and B. Each energy is the difference of two self-consistent total energies, with and without the hole (ΔSCF). The hole is spherical and has no spin, and the rest of the core is frozen. The runs have no spin. The electron goes to the Fermi level. Our own classical correction, for a charge and its mirror image with the calculated dipole, takes out the repulsion of the hole's periodic images. Charges are Bader's, from critic2, and count the hole's own. They're only a rough guide to a shift, since a hole makes its atom's basin swell, and the border between two atoms of one element moves easily. So a species' gain of Bader electrons overstates what the hole draws from the slab, most of all where its atom is bonded to the surface. A bond here is a distance within about 0.4 Å of the sum of two covalent radii.", "scale": "The calculation gives only differences, so each functional is made to match one measured line of each element, which no shift depends on: B 1s at 199.98 eV in BCl3 gas (as given by Beach, 1985); Ru 3d5/2 at 280 eV from the Fermi level in ruthenium (as given by the X-Ray Data Booklet).", "known_errors": "Our lab check was on faces of metals, clean and with atoms or small molecules. r²SCAN missed 19 measured shifts of the substrate's own top atoms by 0.07 eV on average, or 20% of their mean size (RPBE by 0.06 eV and PBEsol by 0.06 eV), and by 0.1 at most, and had the right sign in 15 of the 15 of 0.2 eV or more. It missed 34 binding energies by 0.20 eV on average, or 0.05% (RPBE by 0.26 eV and PBEsol by 0.27 eV), and by 0.7 at most. In a change of those from one species or surface to another it missed by 0.29 eV, or 23% of the changes' mean size. That met our own marks. It had no case like this one, with such a species on this sort of substrate, so these values' errors may be larger. On the molecules by which we chose the PAW files, r²SCAN's shifts differed on average from those of all-electron PySCF, whose whole core relaxes, by 0.10 eV for B (3%; 5 molecules; 0.12 eV in the final-state part alone) and 0.34 eV for Ru (5%; 3 molecules; 0.07 eV in the final-state part alone). In tests on Al, Cu or Ru, a line moved by 0.02 eV on average and 0.07 at most with the holes twice as far apart, at the same coverage (6 holes, in PBEsol); by 0.01 eV on average and 0.02 at most with a finer k-mesh (6 holes, in PBEsol); by 0.04 eV on average and 0.14 at most with a cutoff of 600 eV and exact projectors (6 holes, in r²SCAN). At the top of a tall species the holes' distance moved one by 0.11 eV. No thicker slab of a metal was tested. No shift of a surface species from a free molecule was checked against measurements, and such a one also has the error of the face's vacuum level. The lines are for this coverage, and include the field of the species in the other cells. In three PBEsol tests outside metals, a quarter of the coverage moved a line by 0.14 to 0.37 eV, or 14 to 27% of the species' change to the vacuum level. A line also depends on its structure: bonds 0.02 Å shorter moved one molecule's Hf 4f by 0.22 eV.", "substrate": {"about": "Its own lines are of a hole in a supercell of 96 atoms of the bulk crystal, at the slab's calculated lattice. The scales' crystals have lattices of their own, so even a pure metal's line can differ a little from the one that sets its scale.", "binding_energy_eV": {"Ru 3d5/2": {"r²SCAN": 279.99, "RPBE": 280.0, "PBEsol": 279.99}}, "clean_face's_work_function_eV": {"r²SCAN": 5.0, "RPBE": 4.84, "PBEsol": 5.03}, "work_function_with_the_species_in_r²SCAN_eV": 4.75}, "lines": [{"line": "B 1s", "atom": "B1", "which_is": "B in BH3, bonded to 4 H, and to 3 Ru of the surface", "atoms_like_it_with_itself": 1, "bond_lengths_ang": {"H": [1.22, 1.32, 1.32, 1.32], "surface Ru": [2.29, 2.29, 2.29]}, "height_over_the_clean_face's_outermost_heavy_atom_ang": 1.8, "binding_energy_eV": {"r²SCAN": 189.11, "RPBE": 189.49, "PBEsol": 189.4}, "shifts": [{"from": "free BH3's B bonded to 3 H", "eV": {"r²SCAN": -3.72, "RPBE": -3.9, "PBEsol": -3.76}, "initial-state_part_in_r²SCAN_eV": 0.99, "final-state_part_in_r²SCAN_eV": -4.71}], "in_r²SCAN": {"bader_charge_without_and_with_the_hole_e": [1.36, -0.28], "species'_gain_of_bader_electrons_with_the_hole": 0.85, "correction_for_the_hole's_images_already_included_eV": -0.01}}, {"line": "Ru 3d5/2", "atom": "Ru2", "which_is": "surface Ru bonded to 3 H and 9 Ru, and to B of the species", "atoms_like_it_with_itself": 3, "bond_lengths_ang": {"H": [1.71, 1.85, 1.85], "Ru": "2.66 to 2.74", "species B": [2.29]}, "height_over_the_clean_face's_outermost_heavy_atom_ang": 0.1, "binding_energy_eV": {"r²SCAN": 280.07, "RPBE": 280.07, "PBEsol": 280.04}, "shifts": [{"from": "the substrate's own line", "eV": {"r²SCAN": 0.08, "RPBE": 0.08, "PBEsol": 0.04}, "initial-state_part_in_r²SCAN_eV": 0.03, "final-state_part_in_r²SCAN_eV": 0.05}], "in_r²SCAN": {"bader_charge_without_and_with_the_hole_e": [0.18, -0.13], "correction_for_the_hole's_images_already_included_eV": 0.0}}], "agreement_of_the_functionals": {"shifts_whose_sign_they_agree_on": 1, "shifts_whose_sign_they_disagree_on": 0, "other_shifts_within_0.1_eV_of_zero_in_one_or_more": 1, "their_mean_span": "0.11 eV, or 6% of the shifts' mean size"}, "clean_face's_top_atoms'_binding_energies_in_r²SCAN_eV": ["Ru bonded to 3 H and 9 Ru, 0.0 Å deep: 279.77", "Ru bonded to 12 Ru, 2.1 Å deep: 280.10"], "structure": {"about": "In Å, with z along the outward normal. The atoms with lines are numbered, and the rest of the species and the slab's nearest atoms follow.", "cell_ang": [[10.788, 0.0, 0.0], [-5.394, 9.343, 0.0], [0.0, 0.0, 20.0]], "atoms": ["B1 0.00 0.00 0.00", "Ru2 -1.33 0.77 -1.70", "H 0.00 -1.32 0.00", "H 0.00 0.00 1.21", "H 1.15 0.66 0.00", "H -1.14 0.66 0.00", "Ru 0.00 -1.54 -1.70", "Ru 1.33 0.77 -1.70", "H -2.76 0.00 -0.81", "H -1.38 2.39 -0.81", "H -1.39 -2.38 -0.80", "H -4.02 6.95 -0.80", "H -8.03 0.00 -0.80", "H -4.02 -6.95 -0.80", "Ru -1.35 -0.78 -3.89", "Ru 0.00 1.56 -3.89", "Ru -2.70 1.56 -3.89", "Ru -2.71 3.14 -1.80", "Ru 0.00 3.16 -1.80", "Ru -2.73 -1.58 -1.80", "Ru -4.07 0.78 -1.80", "H -4.04 2.33 -0.76", "Ru -8.06 -1.58 -1.80", "H -5.39 4.68 -0.76", "H -6.74 2.33 -0.76", "Ru -4.03 5.42 -1.80", "Ru -6.71 0.78 -1.80", "Ru -2.69 -6.20 -1.80", "Ru -1.37 -3.92 -1.80"]}, "run_times": ["the ground state of a slab in VASP, in PBEsol and then RPBE and then r²SCAN (84 atoms): 788 s on 16 vCPUs (AMD EPYC).", "a core hole of a slab in VASP, in PBEsol and then RPBE and then r²SCAN, 2 runs (84 atoms): 1,400 to 1,449 s each on 16 vCPUs (AMD EPYC, Intel Xeon)."]}